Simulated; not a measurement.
{"formula": "BaHf4S8", "space_group": "R-3m", "property": "Bader charges", "method": {"name": "r²SCAN+rVV10, with Bader's analysis of the density", "program": "our DFT code", "known_error": "In our tests on over 100 crystals, our DFT code's and VASP's mean charges of an element differed by 0.01 e in the median, and by about 0.3 e at most, in perchlorates, where our DFT code's match a calculation with all the electrons."}, "notes": ["Sites are numbered by element in the order of the structure's list, and are given only where an element's atoms differ by 0.05 e or more.", "A Bader charge is not an oxidation state: in a salt it's usually smaller, and in an alloy it also counts how the atoms share the space.", "Our own script averages the atoms' charges, and gives any maximum of the density on a bond between two like atoms of a non-metal or metalloid to those atoms.", "Electrons between the atoms, as in an electride, count as an atom's unless the density has a maximum there.", "The values leave out spin–orbit coupling."], "structure": {"cell": {"a": 7.202, "c": 22.577}, "sites": [["Ba", "3a", 0, 0, 0], ["Hf", "3b", 0, 0, 0.5], ["Hf", "9d", 0.5, 0, 0.5], ["S", "6c", 0, 0, 0.2316], ["S", "18h", 0.1649, 0.8351, 0.566]], "relaxed_in": "r²SCAN+rVV10", "starting_structure": "a calculated one from the Alexandria database"}, "values": {"mean_charges_e": {"Ba": 1.55, "Hf": 2.12, "S": -1.25}, "charges_of_unlike_sites_e": {"S1": -1.2, "S2": -1.27}, "mean_basin_volumes_Å3": {"Ba": 29.2, "Hf": 12.4, "S": 29.6}}, "ground_state": {"method": "r²SCAN+rVV10", "program": "our DFT code", "energy_above_hull_meV_per_atom": 12, "magnetic_order": "none"}, "notes_on_the_results": {"notes": ["The basins leave out 6% of the cell, where the density is under 0.001 electrons per bohr³."]}, "run_times": {"this_property": ["Our DFT code, r²SCAN+rVV10 single point with Bader charges (13 atoms, 320 k-points): 18 s on 16 vCPUs (AMD EPYC)."]}}